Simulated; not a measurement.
{"formula": "C9H15N9OZn", "space_group": "Cc", "property": "barrier to an ion's migration", "of": {"ion": "Zn", "charge": 2, "mechanism": "vacancy", "path": "the easiest"}, "method": {"name": "a search for hops in the learned potential PET-MAD, which gave no path to be calculated in r²SCAN+rVV10", "program": "UPET 0.3.1 and ASE 3.30", "known_error": "For doubly charged ions in crystals without moments we have compared only four barriers with measurements, which plain r²SCAN missed by 0.1 to 0.3 eV, three of them too low."}, "notes": ["Within one search, any second potential only recalculates the energies, with no atom moved, and its figures aren't given here.", "The remaining notes are on the crystal's structure and ground state.", "The gap in r²SCAN+rVV10 is typically 20 to 30% too narrow, by our tests."], "caution": "Some of these results are doubtful; see the notes after them.", "structure": {"cell": {"a": 12.701, "b": 13.66, "c": 8.909, "beta": 122.56}, "sites": [["Zn", "4a", 0.0025, 0.1564, -0.0064], ["C", "4a", 0.024, 0.4149, 0.5706], ["C", "4a", 0.1018, 0.2632, 0.7475], ["C", "4a", 0.2085, 0.3196, 0.6156], ["C", "4a", 0.2099, 0.1932, 0.8104], ["C", "4a", 0.2657, 0.2183, 0.2766], ["C", "4a", 0.2884, 0.2362, 0.7422], ["C", "4a", 0.3217, 0.1194, 0.3234], ["C", "4a", 0.3634, 0.4337, 0.0486], ["C", "4a", 0.4618, 0.4892, 0.204], ["O", "4a", 0.0168, 0.2566, 0.7761], ["N", "4a", 0.005, 0.0775, 0.1989], ["N", "4a", 0.0197, 0.0397, 0.8737], ["N", "4a", 0.0897, 0.1027, 0.3693], ["N", "4a", 0.0986, 0.033, 0.4734], ["N", "4a", 0.111, 0.3348, 0.6519], ["N", "4a", 0.1338, 0.3376, 0.1589], ["N", "4a", 0.1462, 0.2396, 0.1576], ["N", "4a", 0.2411, 0.3749, 0.2735], ["N", "4a", 0.3259, 0.302, 0.3492], ["H", "4a", 0.0729, 0.4848, 0.6171], ["H", "4a", 0.1654, 0.299, 0.4759], ["H", "4a", 0.1727, 0.1208, 0.7549], ["H", "4a", 0.261, 0.3872, 0.6386], ["H", "4a", 0.2609, 0.1872, 0.9554], ["H", "4a", 0.2648, 0.0676, 0.2164], ["H", "4a", 0.271, 0.4568, 0.0159], ["H", "4a", 0.3082, 0.1817, 0.6714], ["H", "4a", 0.3681, 0.448, 0.9322], ["H", "4a", 0.3261, 0.0934, 0.4427], ["H", "4a", 0.3774, 0.2645, 0.8517], ["H", "4a", 0.4164, 0.1221, 0.3516], ["H", "4a", 0.374, 0.3559, 0.0792], ["H", "4a", 0.4547, 0.091, 0.1064], ["H", "4a", 0.477, 0.0881, 0.9255]], "relaxed_in": "r²SCAN+rVV10", "starting_structure": "a measured one from the Crystallography Open Database"}, "values": {"barrier_eV": null}, "ground_state": {"method": "r²SCAN+rVV10", "program": "dft", "energy_above_hull_meV_per_atom": 192, "magnetic_order": "none"}, "notes_on_the_results": {"notes": ["No barrier is given, since in the learned potential PET-MAD the atoms round the vacancy rearrange too far for it to be followed from site to site, which can be a sign that the crystal itself is unstable. That rests on structures that the potential relaxed and DFT didn't.", "The remaining notes are on the crystal's structure and ground state.", "Its volume ends 5% smaller than in the measured structure from which it began."]}, "run_times": {"this_property": ["The learned potential PET-MAD, relaxations and nudged elastic bands for a vacancy's hops, unfinished (69 atoms): 68 s on 16 vCPUs (Intel Xeon)."]}}